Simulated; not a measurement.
{"formula": "Cs2TmTe3O12", "space_group": "R-3m", "property": "band gap", "method": {"name": "HSE06, without phonons or spin–orbit coupling", "program": "our DFT code", "known_error": "In our tests HSE06 and r²SCAN disagreed on which magnets are half-metals, as on Co₂MnSi and Co₂FeSi, and we have no test of one spin's gap against measurement."}, "notes": ["HSE06 exaggerates a metal's splitting of the spins, and can make a half-metal of one that really has no such gap, or no moments.", "The calculation keeps the crystal's symmetry, so it could miss a gap that needs orbitals or charges to order, or atoms to pair.", "The remaining notes are on the crystal's structure and ground state.", "Tm is calculated as trivalent, with its 4f electrons held in the core, so their moment and levels are left out. Its PAW file is pslibrary's, regenerated with an added f projector that was set by agreement with VASP.", "Without a U, r²SCAN can turn an insulating oxide or halide with moments into a metal.", "The ground state's values with spin–orbit coupling are our DFT code's without it, plus the changes that VASP finds in r²SCAN, since our DFT code can't add it with our PAW files that hold 4f electrons in the core.", "r²SCAN can give a metal moments that are too large, or that the real one lacks, and can choose the wrong order."], "caution": "The crystal's structure or ground state is in some doubt; see the notes after the results.", "values": {"band_gap_eV": 0.0, "gap_of_one_spin_eV": 3.69}, "structure": {"cell": {"a": 7.327, "c": 18.595}, "sites": [["Cs", "6c", 0, 0, 0.3773], ["Tm", "3a", 0, 0, 0], ["Te", "9d", 0.5, 0, 0.5], ["O", "18h", 0.1307, 0.8693, 0.1834], ["O", "18h", 0.1405, 0.8595, 0.9317]], "relaxed_in": "r²SCAN", "starting_structure": "a calculated one from the Alexandria database"}, "ground_state": {"method": "r²SCAN", "program": "our DFT code", "energy_above_hull_meV_per_atom": 5, "band_gap_eV": 0.0, "band_gap_with_spin_orbit_eV": 0.0, "magnetic_order_without_4f_moments": "ferromagnetic", "kind_of_order_is_decided_in_this_method": false}, "notes_on_the_results": {"notes": ["It is a half-metal in HSE06: the majority spin has a gap of 3.69 eV, with the Fermi level about 0.5 eV above the gap's lower edge.", "In r²SCAN it is a half-metal too.", "The remaining notes are on the crystal's structure and ground state.", "The magnetic order is undecided, since the lowest states are too close to rank with confidence.", "The ground state's Fermi level lies about 0.2 eV below a gap of about 2.2 eV, with 1 hole between them for every 18 atoms."]}, "run_times": {"this_property": ["Our DFT code, HSE06 single point with band energies (18 atoms, 4×4×4 k-mesh, bands at 3 k-points, spin-polarised): 5.0 min on 16 vCPUs (Intel Xeon)."]}}